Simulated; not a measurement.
{"formula": "KBa2AcS4", "space_group": "P2/m", "property": "effective masses", "method": {"name": "r²SCAN+rVV10 without spin–orbit coupling or phonons, as the bare bands' conductivity masses, averaged over each edge's carriers at 300 K", "program": "The DFT code and BoltzTraP2 26.3.1", "known_error": "In our tests against HSE06 with spin–orbit coupling, r²SCAN's mean masses were 8% off for the electrons of 12 semiconductors and 13% off for the holes of nine, which were mostly too light."}, "notes": ["A carrier's mass is the harmonic mean over directions.", "The distance to the next band is the least at one k-point, among the states within 0.1 eV of the edge.", "Spin–orbit coupling on its heavy atoms can change the masses markedly.", "The remaining notes are on the crystal's structure and ground state.", "The gap in r²SCAN+rVV10 is typically 20 to 30% too narrow, by our tests."], "values": {"electron_mass_mₑ": 0.5, "electron_masses_by_direction_mₑ": {"along b": 0.35, "along [101]": 0.36, "along [10−1]": 2.6}, "electron_density_of_states_mass_mₑ": 0.67, "effective_density_of_conduction_states_at_300_K_per_cm3": 1.4e+19, "conduction_bottom_at": "Γ", "distance_to_the_next_conduction_band_eV": 1.77, "hole_mass_mₑ": 1.6, "hole_masses_by_direction_mₑ": {"along b": 1.1, "at 6° from [101]": 1.5, "at 6° from [10−1]": 3.5}, "hole_density_of_states_mass_mₑ": 1.9, "effective_density_of_valence_states_at_300_K_per_cm3": 6.4e+19, "valence_top_at": "Γ", "distance_to_the_next_valence_band_eV": 0.0}, "structure": {"cell": {"a": 7.671, "b": 4.467, "c": 7.686, "beta": 108.76}, "sites": [["K", "1a", 0, 0, 0], ["Ba", "1e", 0.5, 0.5, 0], ["Ba", "1g", 0.5, 0, 0.5], ["Ac", "1f", 0, 0.5, 0.5], ["S", "2m", 0.2363, 0, 0.735], ["S", "2n", 0.2472, 0.5, 0.2665]], "relaxed_in": "r²SCAN+rVV10", "starting_structure": "a calculated one from the Alexandria database"}, "ground_state": {"method": "r²SCAN+rVV10", "program": "dft", "energy_above_hull_meV_per_atom": 42, "magnetic_order": "none"}, "run_times": {"this_property": ["r²SCAN+rVV10 single point with band energies, 5 runs (8 atoms, 36 k-points): from 12 s (bands at 72 k-points) to 37 s (bands at 320 k-points) on 16 vCPUs (Intel Xeon), summing to 2.1 min.", "r²SCAN+rVV10 single point with band energies (8 atoms, 36 k-points, bands at 41 k-points): 29 s on 4 vCPUs (Intel Xeon).", "BoltzTraP2, band interpolation and Boltzmann transport (8 atoms, 5 bands, 628 irreducible k-points): 24 s on 4 vCPUs (Intel Xeon).", "Together these used 37 vCPU-minutes."]}}